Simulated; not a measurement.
{"formula": "C10H8I3N2Sb", "space_group": "P-1", "property": "orbital make-up of the electronic states", "method": {"name": "r²SCAN+rVV10, with Löwdin's projections of the states", "program": "our DFT code", "known_error": "In our tests on 61 crystals, our DFT code and VASP agreed within 0.05 eV on a centre and 1 point on a share nine times in ten, but another choice of orbitals often changes a share by 10 to 60% of itself, and typically moves a centre by 0.1 eV, or by 0.3 for an early metal's d and 0.7 for a metal's p."}, "notes": ["Our DFT code projects the states on free atoms' orbitals, made orthogonal by Löwdin's method, and our own script averages over energy, so counts and shares are approximate.", "A shell's centre is the mean energy of the middle 80% of its filled states, over all its element's atoms, and its marks are the means around their 10% and 90% points. Its count includes its share of the bonds, so a formally empty shell has one too.", "Energies are from the valence-band top, and states are counted down to −12 eV, or −17 for Sb 5s. A shell may have gaps between its marks, so its centre is a mean and needn't be a level. Weight in a distant band can pull a mark far out, and the centre too.", "The shares of the highest filled and the lowest empty state are means over any states that are degenerate with them. Those within 0.3 eV can differ, since a flatter band nearby can outweigh that state.", "The rest of the states lies in shells that aren't named, such as most elements' outer s, or in no orbital, as between the atoms.", "These states are calculated without spin–orbit coupling, which would split I 5p and Sb 5p.", "The remaining notes are on the crystal's structure and ground state.", "The gap in r²SCAN+rVV10 is typically 20 to 30% too narrow, by our tests.", "With spin–orbit coupling a gap in r²SCAN+rVV10 is usually too narrow, so it needn't be nearer the real one than the gap without."], "caution": "Some of these results are doubtful; see the notes after them.", "values": {"filled_shells": {"N 2p": {"electrons_per_atom": 3.3, "centre_eV": -5.19, "lower_mark_eV": -9.7, "upper_mark_eV": -2.2}, "H 1s": {"electrons_per_atom": 0.7, "centre_eV": -6.62, "lower_mark_eV": -10.1, "upper_mark_eV": -4.1}, "Sb 5s": {"electrons_per_atom": 1.9, "centre_eV": -7.88, "lower_mark_eV": -12.1, "upper_mark_eV": -0.6}, "Sb 5p": {"electrons_per_atom": 2.2, "centre_eV": -3.56, "lower_mark_eV": -8.5, "upper_mark_eV": -2.3}, "C 2p": {"electrons_per_atom": 2.6, "centre_eV": -5.64, "lower_mark_eV": -9.5, "upper_mark_eV": -2.3}, "I 5p": {"electrons_per_atom": 5.4, "centre_eV": -1.37, "lower_mark_eV": -3.2, "upper_mark_eV": -0.4}}, "shares_within_0.3_eV_of_the_valence_band_top_percent": {"I 5p": 72, "Sb 5s": 15, "N 2p": 6, "C 2p": 3, "Sb 5p": 1, "H 1s": 1, "the rest": 3}, "shares_within_0.3_eV_of_the_conduction_band_bottom_percent": {"C 2p": 65, "N 2p": 24, "I 5p": 4, "Sb 5p": 3, "the rest": 4}, "shares_of_the_highest_filled_state_percent": {"I 5p": 71, "Sb 5s": 15, "N 2p": 6, "C 2p": 3, "Sb 5p": 2, "H 1s": 1, "the rest": 3}, "shares_of_the_lowest_empty_state_percent": {"C 2p": 62, "N 2p": 23, "Sb 5p": 5, "I 5p": 5, "the rest": 4}}, "structure": {"cell": {"a": 7.597, "b": 10.021, "c": 10.783, "alpha": 117.72, "beta": 90.38, "gamma": 95.56}, "sites": [["N", "2i", 0.1361, 0.1234, 0.2861], ["N", "2i", 0.2725, 0.3111, 0.7473], ["H", "2i", 0.068, 0.7641, 0.7326], ["H", "2i", 0.095, 0.3359, 0.6155], ["H", "2i", 0.1297, 0.4493, 0.271], ["H", "2i", 0.2939, 0.5303, 0.588], ["H", "2i", 0.319, 0.5083, 0.1394], ["H", "2i", 0.3564, 0.0261, 0.3051], ["H", "2i", 0.4292, 0.7715, 0.6898], ["H", "2i", 0.4668, 0.3003, 0.8763], ["Sb", "2i", 0.0546, 0.0979, 0.7367], ["C", "2i", 0.0746, 0.2406, 0.279], ["C", "2i", 0.186, 0.3589, 0.2804], ["C", "2i", 0.226, 0.3749, 0.6686], ["C", "2i", 0.3113, 0.1227, 0.2995], ["C", "2i", 0.3376, 0.4835, 0.654], ["C", "2i", 0.3692, 0.3571, 0.2898], ["C", "2i", 0.4309, 0.2378, 0.3034], ["C", "2i", 0.4329, 0.3543, 0.8139], ["C", "2i", 0.4469, 0.5388, 0.1964], ["C", "2i", 0.4934, 0.4722, 0.2784], ["I", "2i", 0.1417, 0.7085, 0.0293], ["I", "2i", 0.242, 0.8614, 0.4801], ["I", "2i", 0.288, 0.0599, 0.9177]], "relaxed_in": "r²SCAN+rVV10", "starting_structure": "a measured one from the Crystallography Open Database"}, "ground_state": {"method": "r²SCAN+rVV10", "program": "our DFT code", "energy_above_hull_meV_per_atom": 220, "magnetic_order": "none"}, "notes_on_the_results": {"notes": ["What a shell has below the lowest energy that is counted, as in the 2s bands of N, O and F, is left out, so its count can be short. That limit may run through a band here, so the marks and centres of H 1s may depend on it."]}, "run_times": {"this_property": ["Our DFT code, r²SCAN+rVV10 single point with density of states (48 atoms, 36 k-points, 336-point k-mesh for the density of states): 3.8 min on 16 vCPUs (AMD EPYC)."]}}